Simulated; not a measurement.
{"formula": "CdSiTeO6", "space_group": "P-31c", "property": "spin–orbit splittings at the band edges", "method": {"name": "r²SCAN with spin–orbit coupling", "program": "dft", "known_error": "In our tests on 11 semiconductors with no atom heavier than tellurium, r²SCAN's split-off energies were typically 5% under the measured ones (in Carrier and Wei, arXiv:cond-mat/0403409), while its gaps are usually too narrow, and its spin splittings have had only one test against measurement (Sakano et al., arXiv:1205.3005)."}, "notes": ["The bands, and so the gap, were made self-consistent with spin–orbit coupling, with no atom moved.", "The crystal has an inversion, which with time reversal keeps every level twofold, so no band's spins are split.", "The remaining notes are on the crystal's structure and ground state.", "The gap in r²SCAN is typically 20 to 30% too narrow, by our tests."], "values": {"r²SCAN_gap_without_the_coupling_eV": 3.28, "r²SCAN_gap_with_the_coupling_eV": 3.28, "valence_top_at": "M", "conduction_bottom_at": "Γ", "valence_spin_splitting_meV": 0, "valence_spin_splitting_coefficient_α_eV_Å": 0, "conduction_spin_splitting_meV": 0, "conduction_spin_splitting_coefficient_α_eV_Å": 0}, "structure": {"cell": {"a": 4.927, "c": 9.746}, "sites": [["Cd", "2b", 0, 0, 0], ["Si", "2c", "1/3", "2/3", 0.25], ["Te", "2d", "2/3", "1/3", 0.25], ["O", "12i", 0.0196, 0.3837, 0.145]], "relaxed_in": "r²SCAN", "starting_structure": "a calculated one from the Alexandria database"}, "ground_state": {"method": "r²SCAN", "program": "dft", "energy_above_hull_meV_per_atom": 19, "magnetic_order": "none"}, "notes_on_the_results": {"notes": ["Without the coupling, neither edge is a threefold level that lies clear of the other bands, so no split-off energy is given."]}, "run_times": {"this_property": ["r²SCAN+SOC single point with band energies (18 atoms, 75 k-points, with a search for the band edges over many further k-points): 14 s on 16 vCPUs (Intel Xeon)."]}}